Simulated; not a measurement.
{"formula": "SrCaRu2O8", "space_group": "P-3m1", "property": "magnetic ordering temperature, exchange couplings and magnons", "method": {"name": "r²SCAN fit to collinear orders' energies, with a classical Monte Carlo", "program": "The DFT code and UppASD 6.0.2", "known_error": "On insulators in our tests, it came within a quarter of the measured ordering temperature for 8 of 17, and was mostly too high."}, "notes": ["These values belong to the calculated collinear order, which may well not be the real one, and another order would have others.", "The couplings are from the energies of collinear orders, with the relaxed crystal held. 13 runs were made, in cells of up to 24 atoms. The k-meshes have 24 to 64 points.", "The model leaves out anisotropy, which can hold a collinear order against a small gain.", "The Curie–Weiss temperature is much rougher than an ordering temperature, and can have the wrong sign where couplings compete.", "A coupling's neighbours are the number of such pairs that an atom of its first site has, on average.", "With the same couplings, quantum spins S would have mean-field and Curie–Weiss temperatures (S + 1)/S times as large as these classical ones.", "The remaining notes are on the crystal's structure and ground state.", "r²SCAN can choose the wrong magnetic order, or give one to a crystal that really has none."], "caution": "Some of these results are doubtful; see the notes after them.", "structure": {"cell": {"a": 5.808, "c": 7.255}, "sites": [["Sr", "1a", 0, 0, 0], ["Ca", "1b", 0, 0, 0.5], ["Ru", "2d", "1/3", "2/3", 0.2065], ["O", "2d", "1/3", "2/3", 0.9658], ["O", "6i", 0.1643, 0.8357, 0.2762]], "relaxed_in": "r²SCAN", "starting_structure": "a calculated one from the Alexandria database"}, "values": {"neel_temperature_K": null, "mean_field_temperature_K": null, "curie_weiss_temperature_K": -41, "model_keeps_the_order": false, "magnon_bandwidth_meV": null, "mean_spins_with_what_they_induce_μB": {"Ru": 2.0}, "chief_couplings": [{"pair": "Ru–Ru", "distance_Å": 4.5, "neighbours": 3, "spins": "33% opposed", "J_meV": -0.62}, {"pair": "Ru–Ru", "distance_Å": 5.42, "neighbours": 3, "spins": "33% opposed", "J_meV": -0.26}, {"pair": "Ru–Ru", "distance_Å": 5.81, "neighbours": 6, "spins": "67% opposed", "J_meV": -1.02}, {"pair": "Ru–Ru", "distance_Å": 7.35, "neighbours": 3, "spins": "opposed", "J_meV": -0.5}, {"pair": "Ru–Ru", "distance_Å": 7.95, "neighbours": 3, "spins": "opposed", "J_meV": -0.1}]}, "ground_state": {"method": "r²SCAN", "program": "dft", "energy_above_hull_meV_per_atom": 104, "magnetic_order": "antiferromagnetic"}, "notes_on_the_results": {"notes": ["They are fitted to E = −Σ J e·e over pairs of unit vectors, so a positive J favours parallel spins. There are 6 couplings, out to 7.9 Å, which take in those of longer bonds. Of the couplings, 1 is too small to tell from none, and taken as none. The fit misses the energies by 0.02 meV per spin, where those energies span 6.8 meV per spin.", "All of one atom's couplings add up to: Ru +2.94 meV. In such a sum each counts as positive where it favours this order. In the model, parallel spins lie 6.7 meV per spin above this order, with the structure held.", "Cooled in UppASD, the model ends in a spiral or canted state, 0.09 meV per spin below this order. That gain is 5.9% of the cooled state's energy. In that state the Ru–Ru pairs at 5.81 Å that are parallel in this order have a mean cosine of −0.14, and the Ru–Ru pairs at 5.81 Å that are opposed in this order have a mean cosine of −0.65.", "In a classical Monte Carlo (UppASD) the cooled state orders at 3.3 K, against 12 K in mean field. Since that state isn't the collinear order that was calculated, neither of its temperatures is given as a value. In one direction its order has next to no stiffness, since its layers or chains are hardly coupled or since couplings cancel, and a lone layer or chain of such spins never quite orders. So the Monte Carlo's figure is only an estimate: the temperature at which the order spreads across the finite sample that was simulated, or across one of its layers. Whether and where the real crystal orders would depend on its anisotropy and on quantum fluctuations, which are left out.", "The remaining notes are on the crystal's structure and ground state.", "Without a U, the gap in r²SCAN of a compound with moments on an open d shell can be several times too narrow.", "The ground state leaves out spin–orbit coupling, which is strong on Ru, and can change or remove the moments, and with them the order and any gap."]}, "run_times": {"this_property": ["r²SCAN single point, 13 runs (spin-polarised): from 12 s (12 atoms, 4×4×4 k-mesh) to 33 s (24 atoms, 24 k-points) on 4 vCPUs (AMD EPYC), summing to 4.7 min.", "UppASD, classical Heisenberg Monte Carlo temperature scan with the model's ground state (4 spins and 36 couplings per cell, supercells of some thousands of spins): 72 s on 16 vCPUs (AMD EPYC).", "Together these used 38 vCPU-minutes."]}}